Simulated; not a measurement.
{"series": "dissociative adsorption, as the crystal changes (reaction: SiF₄(g) → SiF₃* + F*; face: (001)-2×1; cover of the other sites: H; site: the two atoms of one dimer)", "what_changes": "the crystal", "about": "These values are gathered from the members' own records, and the series may have further members that aren't given here. A pair of members is compared in the methods that have both. The methods disagree on it if two put it in opposite orders, each by more than any stated margin, and it's otherwise too close to tell if one is within that margin. Signs are counted likewise. A percentage is null where the mean size is within the margin. Agreement between methods doesn't show that they're right.", "quantities": [{"quantity": "the barrier from the lowest earlier minimum on the surface to the saddle, in eV", "methods_and_checks": [{"for": ["3C-SiC, at the two atoms of one dimer (bare Si and bare Si)"], "about": "Plane-wave PAW DFT on slabs in the DFT code, with no zero-point terms. A learned potential proposed the structures, r²SCAN+rVV10 converged them, and any other method is a single point on those. This sort of step missed our check against measurements. Against 3 measured activation energies of hydrides' and HCl's sticking on Si(001) and Ge(001), with zero-point terms added and the lowest of our mechanisms for each, r²SCAN+rVV10 was off by 0.33 eV on average (98% of their mean size), and too low in each. On the same structures the error was 0.26 eV (77%) in HSE06-D3(BJ), 0.21 eV (62%) in rev-vdW-DF2, 0.19 eV (57%) in RPBE. An apparent activation energy of sticking is only a rough measure of the saddle's energy from the gas. RPBE has no dispersion term, so can put a state that dispersion binds, as it does a large adsorbed molecule, far too high. The methods' agreement is therefore also counted without it."}, {"for": ["Ge, at the two atoms of one dimer (bare Ge and bare Ge)"], "about": "Plane-wave PAW DFT on slabs in the DFT code, with no zero-point terms. A learned potential proposed the structures, r²SCAN+rVV10 converged them, and any other method is a single point on those. This sort of step missed our check against measurements. Against 3 measured activation energies of hydrides' and HCl's sticking on Si(001) and Ge(001), with zero-point terms added and the lowest of our mechanisms for each, r²SCAN+rVV10 was off by 0.33 eV on average (98% of their mean size), and too low in each. On the same structures the error was 0.26 eV (77%) in HSE06-D3(BJ), 0.21 eV (62%) in rev-vdW-DF2, 0.19 eV (57%) in RPBE. An apparent activation energy of sticking is only a rough measure of the saddle's energy from the gas. RPBE has no dispersion term, so can put a state that dispersion binds, as it does a large adsorbed molecule, far too high. The methods' agreement is therefore also counted without it. A value “on a cluster” is a hybrid's on the slab, corrected to the named method on a cluster that is cut from it, and so isn't independent of that hybrid's."}], "members": [{"member": "3C-SiC, at the two atoms of one dimer (bare Si and bare Si)", "r²SCAN+rVV10": 0.11, "HSE06-D3(BJ)": 0.1, "rev-vdW-DF2": 0.17, "RPBE": 0.34}, {"member": "Ge, at the two atoms of one dimer (bare Ge and bare Ge)", "r²SCAN+rVV10": 0.64, "HSE06-D3(BJ)": 0.69, "rev-vdW-DF2": 0.72, "RPBE": 0.71, "ωB97M-V on a cluster": 0.64}], "agreement": {"margin": 0.03, "all methods but RPBE and ωB97M-V on a cluster": {"on_each_member's_sign": {"agree": 2, "disagree": 0}, "on_each_pair's_order": {"agree": 1, "disagree": 0}}, "all methods": {"on_each_member's_sign": {"agree": 2, "disagree": 0}, "on_each_pair's_order": {"agree": 1, "disagree": 0}}, "HSE06-D3(BJ) against r²SCAN+rVV10": {"on_each_member's_sign": {"agree": 2, "disagree": 0}, "on_each_pair's_order": {"agree": 1, "disagree": 0}, "mean_difference": 0.02, "mean_absolute_difference_as_percent_of_the_mean_size": 8.0, "mean_absolute_difference_in_changes_between_members_as_percent_of_their_mean_size": 11.3}, "rev-vdW-DF2 against r²SCAN+rVV10": {"on_each_member's_sign": {"agree": 2, "disagree": 0}, "on_each_pair's_order": {"agree": 1, "disagree": 0}, "mean_difference": 0.07, "mean_absolute_difference_as_percent_of_the_mean_size": 18.7, "mean_absolute_difference_in_changes_between_members_as_percent_of_their_mean_size": 3.8}, "RPBE against r²SCAN+rVV10": {"on_each_member's_sign": {"agree": 2, "disagree": 0}, "on_each_pair's_order": {"agree": 1, "disagree": 0}, "mean_difference": 0.15, "mean_absolute_difference_as_percent_of_the_mean_size": 40.0, "mean_absolute_difference_in_changes_between_members_as_percent_of_their_mean_size": 30.2}}}, {"quantity": "the largest rise on the whole way from the reactants to the products, any desorption included, in eV", "methods_and_checks": [{"for": ["3C-SiC, at the two atoms of one dimer (bare Si and bare Si)"], "about": "Plane-wave PAW DFT on slabs in the DFT code, with no zero-point terms. A learned potential proposed the structures, r²SCAN+rVV10 converged them, and any other method is a single point on those. This sort of step missed our check against measurements. Against 3 measured activation energies of hydrides' and HCl's sticking on Si(001) and Ge(001), with zero-point terms added and the lowest of our mechanisms for each, r²SCAN+rVV10 was off by 0.33 eV on average (98% of their mean size), and too low in each. On the same structures the error was 0.26 eV (77%) in HSE06-D3(BJ), 0.21 eV (62%) in rev-vdW-DF2, 0.19 eV (57%) in RPBE. An apparent activation energy of sticking is only a rough measure of the saddle's energy from the gas. RPBE has no dispersion term, so can put a state that dispersion binds, as it does a large adsorbed molecule, far too high. The methods' agreement is therefore also counted without it."}, {"for": ["Ge, at the two atoms of one dimer (bare Ge and bare Ge)"], "about": "Plane-wave PAW DFT on slabs in the DFT code, with no zero-point terms. A learned potential proposed the structures, r²SCAN+rVV10 converged them, and any other method is a single point on those. This sort of step missed our check against measurements. Against 3 measured activation energies of hydrides' and HCl's sticking on Si(001) and Ge(001), with zero-point terms added and the lowest of our mechanisms for each, r²SCAN+rVV10 was off by 0.33 eV on average (98% of their mean size), and too low in each. On the same structures the error was 0.26 eV (77%) in HSE06-D3(BJ), 0.21 eV (62%) in rev-vdW-DF2, 0.19 eV (57%) in RPBE. An apparent activation energy of sticking is only a rough measure of the saddle's energy from the gas. RPBE has no dispersion term, so can put a state that dispersion binds, as it does a large adsorbed molecule, far too high. The methods' agreement is therefore also counted without it. A value “on a cluster” is a hybrid's on the slab, corrected to the named method on a cluster that is cut from it, and so isn't independent of that hybrid's."}], "members": [{"member": "3C-SiC, at the two atoms of one dimer (bare Si and bare Si)", "r²SCAN+rVV10": 0.11, "HSE06-D3(BJ)": 0.1, "rev-vdW-DF2": 0.17, "RPBE": 0.5}, {"member": "Ge, at the two atoms of one dimer (bare Ge and bare Ge)", "r²SCAN+rVV10": 0.64, "HSE06-D3(BJ)": 0.69, "rev-vdW-DF2": 0.72, "RPBE": 0.95, "ωB97M-V on a cluster": 0.64}], "agreement": {"margin": 0.03, "all methods but RPBE and ωB97M-V on a cluster": {"on_each_member's_sign": {"agree": 2, "disagree": 0}, "on_each_pair's_order": {"agree": 1, "disagree": 0}}, "all methods": {"on_each_member's_sign": {"agree": 2, "disagree": 0}, "on_each_pair's_order": {"agree": 1, "disagree": 0}}, "HSE06-D3(BJ) against r²SCAN+rVV10": {"on_each_member's_sign": {"agree": 2, "disagree": 0}, "on_each_pair's_order": {"agree": 1, "disagree": 0}, "mean_difference": 0.02, "mean_absolute_difference_as_percent_of_the_mean_size": 8.0, "mean_absolute_difference_in_changes_between_members_as_percent_of_their_mean_size": 11.3}, "rev-vdW-DF2 against r²SCAN+rVV10": {"on_each_member's_sign": {"agree": 2, "disagree": 0}, "on_each_pair's_order": {"agree": 1, "disagree": 0}, "mean_difference": 0.07, "mean_absolute_difference_as_percent_of_the_mean_size": 18.7, "mean_absolute_difference_in_changes_between_members_as_percent_of_their_mean_size": 3.8}, "RPBE against r²SCAN+rVV10": {"on_each_member's_sign": {"agree": 2, "disagree": 0}, "on_each_pair's_order": {"agree": 1, "disagree": 0}, "mean_difference": 0.35, "mean_absolute_difference_as_percent_of_the_mean_size": 93.3, "mean_absolute_difference_in_changes_between_members_as_percent_of_their_mean_size": 15.1}}}, {"quantity": "the saddle's energy from the gas, in eV", "methods_and_checks": [{"for": ["3C-SiC, at the two atoms of one dimer (bare Si and bare Si)"], "about": "Plane-wave PAW DFT on slabs in the DFT code, with no zero-point terms. A learned potential proposed the structures, r²SCAN+rVV10 converged them, and any other method is a single point on those. This sort of step missed our check against measurements. Against 3 measured activation energies of hydrides' and HCl's sticking on Si(001) and Ge(001), with zero-point terms added and the lowest of our mechanisms for each, r²SCAN+rVV10 was off by 0.33 eV on average (98% of their mean size), and too low in each. On the same structures the error was 0.26 eV (77%) in HSE06-D3(BJ), 0.21 eV (62%) in rev-vdW-DF2, 0.19 eV (57%) in RPBE. An apparent activation energy of sticking is only a rough measure of the saddle's energy from the gas. RPBE has no dispersion term, so can put a state that dispersion binds, as it does a large adsorbed molecule, far too high. The methods' agreement is therefore also counted without it."}, {"for": ["Ge, at the two atoms of one dimer (bare Ge and bare Ge)"], "about": "Plane-wave PAW DFT on slabs in the DFT code, with no zero-point terms. A learned potential proposed the structures, r²SCAN+rVV10 converged them, and any other method is a single point on those. This sort of step missed our check against measurements. Against 3 measured activation energies of hydrides' and HCl's sticking on Si(001) and Ge(001), with zero-point terms added and the lowest of our mechanisms for each, r²SCAN+rVV10 was off by 0.33 eV on average (98% of their mean size), and too low in each. On the same structures the error was 0.26 eV (77%) in HSE06-D3(BJ), 0.21 eV (62%) in rev-vdW-DF2, 0.19 eV (57%) in RPBE. An apparent activation energy of sticking is only a rough measure of the saddle's energy from the gas. RPBE has no dispersion term, so can put a state that dispersion binds, as it does a large adsorbed molecule, far too high. The methods' agreement is therefore also counted without it. A value “on a cluster” is a hybrid's on the slab, corrected to the named method on a cluster that is cut from it, and so isn't independent of that hybrid's."}], "members": [{"member": "3C-SiC, at the two atoms of one dimer (bare Si and bare Si)", "r²SCAN+rVV10": -0.21, "HSE06-D3(BJ)": -0.28, "rev-vdW-DF2": -0.07, "RPBE": 0.5}, {"member": "Ge, at the two atoms of one dimer (bare Ge and bare Ge)", "r²SCAN+rVV10": 0.34, "HSE06-D3(BJ)": 0.38, "rev-vdW-DF2": 0.51, "RPBE": 0.95, "ωB97M-V on a cluster": 0.33}], "agreement": {"margin": 0.03, "all methods but RPBE and ωB97M-V on a cluster": {"on_each_member's_sign": {"agree": 2, "disagree": 0}, "on_each_pair's_order": {"agree": 1, "disagree": 0}}, "all methods": {"on_each_member's_sign": {"agree": 1, "disagree": 1}, "on_each_pair's_order": {"agree": 1, "disagree": 0}}, "HSE06-D3(BJ) against r²SCAN+rVV10": {"on_each_member's_sign": {"agree": 2, "disagree": 0}, "on_each_pair's_order": {"agree": 1, "disagree": 0}, "mean_difference": -0.015, "mean_absolute_difference_as_percent_of_the_mean_size": 20.0, "mean_absolute_difference_in_changes_between_members_as_percent_of_their_mean_size": 20.0}, "rev-vdW-DF2 against r²SCAN+rVV10": {"on_each_member's_sign": {"agree": 2, "disagree": 0}, "on_each_pair's_order": {"agree": 1, "disagree": 0}, "mean_difference": 0.155, "mean_absolute_difference_as_percent_of_the_mean_size": 56.4, "mean_absolute_difference_in_changes_between_members_as_percent_of_their_mean_size": 5.5}, "RPBE against r²SCAN+rVV10": {"on_each_member's_sign": {"agree": 1, "disagree": 1}, "on_each_pair's_order": {"agree": 1, "disagree": 0}, "mean_difference": 0.66, "mean_absolute_difference_as_percent_of_the_mean_size": 240.0, "mean_absolute_difference_in_changes_between_members_as_percent_of_their_mean_size": 18.2}}}, {"quantity": "the adsorption energy, in eV", "methods_and_checks": [{"for": ["3C-SiC, at the two atoms of one dimer (bare Si and bare Si)"], "about": "Plane-wave PAW DFT on slabs in the DFT code, with no zero-point terms. A learned potential proposed the structures, r²SCAN+rVV10 converged them, and any other method is a single point on those. This sort of step missed our check against measurements. Against 3 measured activation energies of hydrides' and HCl's sticking on Si(001) and Ge(001), with zero-point terms added and the lowest of our mechanisms for each, r²SCAN+rVV10 was off by 0.33 eV on average (98% of their mean size), and too low in each. On the same structures the error was 0.26 eV (77%) in HSE06-D3(BJ), 0.21 eV (62%) in rev-vdW-DF2, 0.19 eV (57%) in RPBE. An apparent activation energy of sticking is only a rough measure of the saddle's energy from the gas. RPBE has no dispersion term, so can put a state that dispersion binds, as it does a large adsorbed molecule, far too high. The methods' agreement is therefore also counted without it."}, {"for": ["Ge, at the two atoms of one dimer (bare Ge and bare Ge)"], "about": "Plane-wave PAW DFT on slabs in the DFT code, with no zero-point terms. A learned potential proposed the structures, r²SCAN+rVV10 converged them, and any other method is a single point on those. This sort of step missed our check against measurements. Against 3 measured activation energies of hydrides' and HCl's sticking on Si(001) and Ge(001), with zero-point terms added and the lowest of our mechanisms for each, r²SCAN+rVV10 was off by 0.33 eV on average (98% of their mean size), and too low in each. On the same structures the error was 0.26 eV (77%) in HSE06-D3(BJ), 0.21 eV (62%) in rev-vdW-DF2, 0.19 eV (57%) in RPBE. An apparent activation energy of sticking is only a rough measure of the saddle's energy from the gas. RPBE has no dispersion term, so can put a state that dispersion binds, as it does a large adsorbed molecule, far too high. The methods' agreement is therefore also counted without it. A value “on a cluster” is a hybrid's on the slab, corrected to the named method on a cluster that is cut from it, and so isn't independent of that hybrid's."}], "members": [{"member": "3C-SiC, at the two atoms of one dimer (bare Si and bare Si)", "r²SCAN+rVV10": -0.32, "HSE06-D3(BJ)": -0.37, "rev-vdW-DF2": -0.24, "RPBE": 0.16}, {"member": "Ge, at the two atoms of one dimer (bare Ge and bare Ge)", "r²SCAN+rVV10": -0.3, "HSE06-D3(BJ)": -0.31, "rev-vdW-DF2": -0.22, "RPBE": 0.24, "ωB97M-V on a cluster": -0.3}], "agreement": {"margin": 0.03, "all methods but RPBE and ωB97M-V on a cluster": {"on_each_member's_sign": {"agree": 2, "disagree": 0}, "on_each_pair's_order": {"agree": 0, "disagree": 0, "too_close_to_tell": 1}}, "all methods": {"on_each_member's_sign": {"agree": 0, "disagree": 2}, "on_each_pair's_order": {"agree": 0, "disagree": 0, "too_close_to_tell": 1}}, "HSE06-D3(BJ) against r²SCAN+rVV10": {"on_each_member's_sign": {"agree": 2, "disagree": 0}, "on_each_pair's_order": {"agree": 0, "disagree": 0, "too_close_to_tell": 1}, "mean_difference": -0.03, "mean_absolute_difference_as_percent_of_the_mean_size": 9.7, "mean_absolute_difference_in_changes_between_members_as_percent_of_their_mean_size": null}, "rev-vdW-DF2 against r²SCAN+rVV10": {"on_each_member's_sign": {"agree": 2, "disagree": 0}, "on_each_pair's_order": {"agree": 0, "disagree": 0, "too_close_to_tell": 1}, "mean_difference": 0.08, "mean_absolute_difference_as_percent_of_the_mean_size": 25.8, "mean_absolute_difference_in_changes_between_members_as_percent_of_their_mean_size": null}, "RPBE against r²SCAN+rVV10": {"on_each_member's_sign": {"agree": 0, "disagree": 2}, "on_each_pair's_order": {"agree": 0, "disagree": 0, "too_close_to_tell": 1}, "mean_difference": 0.51, "mean_absolute_difference_as_percent_of_the_mean_size": 164.5, "mean_absolute_difference_in_changes_between_members_as_percent_of_their_mean_size": null}}}, {"quantity": "the reaction energy, in eV", "methods_and_checks": [{"for": ["3C-SiC, at the two atoms of one dimer (bare Si and bare Si)"], "about": "Plane-wave PAW DFT on slabs in the DFT code, with no zero-point terms. A learned potential proposed the structures, r²SCAN+rVV10 converged them, and any other method is a single point on those. This sort of step missed our check against measurements. Against 3 measured activation energies of hydrides' and HCl's sticking on Si(001) and Ge(001), with zero-point terms added and the lowest of our mechanisms for each, r²SCAN+rVV10 was off by 0.33 eV on average (98% of their mean size), and too low in each. On the same structures the error was 0.26 eV (77%) in HSE06-D3(BJ), 0.21 eV (62%) in rev-vdW-DF2, 0.19 eV (57%) in RPBE. An apparent activation energy of sticking is only a rough measure of the saddle's energy from the gas. RPBE has no dispersion term, so can put a state that dispersion binds, as it does a large adsorbed molecule, far too high. The methods' agreement is therefore also counted without it."}, {"for": ["Ge, at the two atoms of one dimer (bare Ge and bare Ge)"], "about": "Plane-wave PAW DFT on slabs in the DFT code, with no zero-point terms. A learned potential proposed the structures, r²SCAN+rVV10 converged them, and any other method is a single point on those. This sort of step missed our check against measurements. Against 3 measured activation energies of hydrides' and HCl's sticking on Si(001) and Ge(001), with zero-point terms added and the lowest of our mechanisms for each, r²SCAN+rVV10 was off by 0.33 eV on average (98% of their mean size), and too low in each. On the same structures the error was 0.26 eV (77%) in HSE06-D3(BJ), 0.21 eV (62%) in rev-vdW-DF2, 0.19 eV (57%) in RPBE. An apparent activation energy of sticking is only a rough measure of the saddle's energy from the gas. RPBE has no dispersion term, so can put a state that dispersion binds, as it does a large adsorbed molecule, far too high. The methods' agreement is therefore also counted without it. A value “on a cluster” is a hybrid's on the slab, corrected to the named method on a cluster that is cut from it, and so isn't independent of that hybrid's."}], "members": [{"member": "3C-SiC, at the two atoms of one dimer (bare Si and bare Si)", "r²SCAN+rVV10": -2.84, "HSE06-D3(BJ)": -3.02, "rev-vdW-DF2": -2.55, "RPBE": -1.94}, {"member": "Ge, at the two atoms of one dimer (bare Ge and bare Ge)", "r²SCAN+rVV10": -0.64, "HSE06-D3(BJ)": -0.72, "rev-vdW-DF2": -0.38, "RPBE": -0.09, "ωB97M-V on a cluster": -0.71}], "agreement": {"margin": 0.03, "all methods but RPBE and ωB97M-V on a cluster": {"on_each_member's_sign": {"agree": 2, "disagree": 0}, "on_each_pair's_order": {"agree": 1, "disagree": 0}}, "all methods": {"on_each_member's_sign": {"agree": 2, "disagree": 0}, "on_each_pair's_order": {"agree": 1, "disagree": 0}}, "HSE06-D3(BJ) against r²SCAN+rVV10": {"on_each_member's_sign": {"agree": 2, "disagree": 0}, "on_each_pair's_order": {"agree": 1, "disagree": 0}, "mean_difference": -0.13, "mean_absolute_difference_as_percent_of_the_mean_size": 7.5, "mean_absolute_difference_in_changes_between_members_as_percent_of_their_mean_size": 4.5}, "rev-vdW-DF2 against r²SCAN+rVV10": {"on_each_member's_sign": {"agree": 2, "disagree": 0}, "on_each_pair's_order": {"agree": 1, "disagree": 0}, "mean_difference": 0.275, "mean_absolute_difference_as_percent_of_the_mean_size": 15.8, "mean_absolute_difference_in_changes_between_members_as_percent_of_their_mean_size": 1.4}, "RPBE against r²SCAN+rVV10": {"on_each_member's_sign": {"agree": 2, "disagree": 0}, "on_each_pair's_order": {"agree": 1, "disagree": 0}, "mean_difference": 0.725, "mean_absolute_difference_as_percent_of_the_mean_size": 41.7, "mean_absolute_difference_in_changes_between_members_as_percent_of_their_mean_size": 15.9}}}]}